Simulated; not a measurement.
{"formula": "MgRuPtAl", "space_group": "F-43m", "property": "relaxed structure and formation energy", "method": {"name": "r²SCAN", "program": "our DFT code", "known_error": "On alloys and other crystals with few anions or none in our tests, it missed measured formation enthalpies by 0.05 eV per atom and volumes by 1.5% on average. Its competing phases and elements may have used any of our builds. Put on one zero, their energies agreed within 0.13 meV per atom in nine of ten, but about one magnetic run in fifty ended in another state."}, "notes": ["A learned potential took the relaxation's first steps, and DFT finished it. No distortion of lower symmetry was looked for, except any that an order of spins or orbitals brings, so the crystal may be unstable against one.", "The values with spin–orbit coupling rest on a further run, with no atom moved. All the others leave it out. In our tests on six compounds, our DFT code and VASP differed by 0.01 eV per atom on average in the coupling's effect on the formation energy.", "The hull is built from a list of measured and predicted phases of these elements, in the same method. Most of those were relaxed by a learned potential and then loosely by DFT, which in a few left the potential's cell as it was.", "In our tests the cohesive energies of 22 transition metals missed by 0.4 eV per atom on average, and a compound carries its elements' errors in proportion.", "The states at the Fermi level are averaged over about 0.1 eV.", "Our list of phases has no other structure of this formula, so none was compared."], "values": {"formation_energy_eV_per_atom": -0.748, "energy_above_hull_meV_per_atom": 75, "cohesive_energy_eV_per_atom": 5.07, "band_gap_eV": 0.0, "states_at_fermi_level_per_eV_per_atom": 0.29, "unenhanced_sommerfeld_coefficient_mJ_per_K2_per_mol_of_atoms": 0.69, "density_g_per_cm3": 10.23, "volume_Å3_per_atom": 14.11, "magnetic_order": "none", "formation_energy_with_spin_orbit_eV_per_atom": -0.734, "band_gap_with_spin_orbit_eV": 0.0, "states_at_fermi_level_with_spin_orbit_per_eV_per_atom": 0.3, "dimensions_of_bonding": 3, "is_polar": false, "nearest_neighbours_Å": {"Mg–Pt": 2.64, "Mg–Ru": 2.64, "Ru–Al": 2.64}, "neighbours": {"Mg": "4 Ru at 2.64 Å, 4 Pt at 2.64 Å and 6 Al at 3.04 Å", "Ru": "4 Mg at 2.64 Å, 4 Al at 2.64 Å and 6 Pt at 3.04 Å", "Pt": "4 Mg at 2.64 Å, 4 Al at 2.64 Å and 6 Ru at 3.04 Å", "Al": "4 Ru at 2.64 Å, 4 Pt at 2.64 Å and 6 Mg at 3.04 Å"}, "lowest_mixture_of_other_formulas": [{"formula": "Ru3PtAl4", "space_group": "R-3m", "share_of_atoms": 0.5, "formation_energy_eV_per_atom": -0.906, "structure_is_by_analogy": true}, {"formula": "Mg3Pt2", "space_group": "C2/c", "share_of_atoms": 0.312, "formation_energy_eV_per_atom": -0.82, "structure_is_from": "our own calculations"}, {"formula": "MgPt", "space_group": "P4/mmm", "share_of_atoms": 0.125, "formation_energy_eV_per_atom": -0.912, "structure_is_by_analogy": true}, {"formula": "Ru", "share_of_atoms": 0.062}], "energy_above_that_mixture_meV_per_atom": 75}, "structure": {"cell": {"a": 6.088}, "sites": [["Mg", "4a", 0, 0, 0], ["Ru", "4c", 0.25, 0.25, 0.25], ["Pt", "4d", 0.75, 0.75, 0.75], ["Al", "4b", 0.5, 0.5, 0.5]], "relaxed_in": "r²SCAN", "before_relaxation": {"source": "a calculated one from the Alexandria database", "space_group": "F-43m", "cell": {"a": 6.14}, "sites": [["Mg", "4a", 0, 0, 0], ["Ru", "4c", 0.25, 0.25, 0.25], ["Pt", "4d", 0.75, 0.75, 0.75], ["Al", "4b", 0.5, 0.5, 0.5]]}}, "notes_on_the_results": {"notes": ["The formation energy is relative to hcp Mg, hcp Ru, fcc Pt and fcc Al.", "No lower state came from starting with parallel spins."]}, "run_times": {"relaxation_and_ground_state": ["The learned potential PET-MAD, first guess at the structure, which DFT may not use (4 atoms): 9 s on 4 vCPUs (AMD EPYC).", "Our DFT code, r²SCAN single point, 4 runs (4 atoms): from 4 s (6×6×6 k-mesh, spin-polarised) to 5 s (8×8×8 k-mesh, spin-polarised, light settings) on 4 vCPUs (AMD EPYC), summing to 18 s.", "Our DFT code, r²SCAN relaxation, 2 runs (4 atoms, 4 steps): 6 s (9×9×9 k-mesh) and 13 s (16×16×16 k-mesh) on 4 vCPUs (AMD EPYC).", "Our DFT code, r²SCAN single point with band energies (4 atoms, 9×9×9 k-mesh, bands at 132 k-points): 7 s on 4 vCPUs (AMD EPYC).", "Our DFT code, r²SCAN single point with density of states (4 atoms, 14×14×14 k-mesh): 8 s on 4 vCPUs (AMD EPYC).", "Our DFT code, r²SCAN+SOC single point with density of states (4 atoms, 14×14×14 k-mesh): 20 s on 16 vCPUs (Intel Xeon).", "Together these used 9.4 vCPU-minutes."]}}